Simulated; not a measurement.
{"material": "amorphous SiO₂/largely crystalline HfO₂ with an oxide layer of 75% Gd and 25% Li", "family": "dipole layers between amorphous silica and largely crystalline hafnia", "design": {"dopant": "Gd", "codopant": "Li", "share": 25}, "added_cations_1e14_per_cm2": {"Gd": 5.44, "Li": 1.81}, "method": "Learned potentials made this structure. NEP89 quenched the two films, and PET-MAD relaxed them, and then, with every mass set to 25 u, melted the middle of the stack at 5000 K, held it at 3200 K for 4.5 ps, cooled it to 1400 K in 9 ps and then to 100 K, and relaxed it. r²SCAN in VASP at 420 eV (PAW, Γ point, dipole correction) then relaxed it for up to 12 steps, towards 0.12 eV/Å. Atoms tagged 0 stayed where the potentials put them, and those tagged 2 moved as one body. A threshold shift is the vacuum step of a blank, which is the same stack with a layer of HfO₂, less this stack's. The learned potential is poor for open 4f shells, so it melted Y in place of Gd, and only the DFT relaxation tells the two apart. There Gd is trivalent, with its 4f electrons held in the core, so their levels are left out of the gap. Our DFT code has no PAW file of Eu, Gd or Yb with 4f in the core, so VASP calculated these cells. The undoped ones are our DFT code's.", "check_against_measurements": "This method missed its check: for six elements, differences between mean shifts were 0.32 V off, where 0.25 was allowed and predicting no change gives 0.44. That supports a large change's direction, and not its size. The other quantities are unchecked. Measured with Gd alone, in other stacks: about −0.35 V from a cap of unknown dose, though +0.11 V without the gate's silicon overlayer (Caraveo-Frescas et al., Applied Physics Letters, 2012). No measured shift was compared for Li.", "limits": "There is no silicon channel, gate metal or fixed charge, and the layer was put at the interface by hand. The potentials have no explicit long-range electrostatics. PET-MAD's energies favour large dipoles more than r²SCAN's do, so it probably exaggerates differences between layers. The slab's free faces can set its gap. The melt's height is fixed by an assumed volume for each oxide, which the added thickness mostly repeats.", "note": "This is one small glass. Its step scatters from glass to glass by 0.6 to 1.2 V, depending on the layer, so only the mean of many is a prediction. A state's shares are of its weight inside VASP's PAW spheres, and another division would give other shares.", "zero_of_the_shifts": "The blank only adds HfO₂ to HfO₂, which should shift nothing, yet its vacuum step lies 0.26 ± 0.05 V from that of the stack with no layer, for an unknown cause. So the zero of these shifts is unsure by about that much, and those from the blank were mostly more negative than the measured ones.", "threshold_shift_of_all_cells_V": {"mean": -0.629, "standard_error": 0.085, "cells": 126, "mean_from_the_stack_with_no_layer": -0.366}, "r2SCAN": {"vacuum_step_hafnia_less_silica_eV": -1.253, "slab_gap_eV": 4.322, "highest_filled_state_shares": {"O": 0.9, "Si": 0.0, "Hf": 0.05, "Li": 0.0, "Gd": 0.05}, "lowest_empty_state_shares": {"O": 0.14, "Si": 0.0, "Hf": 0.86, "Li": 0.0, "Gd": 0.0}, "threshold_shift_V": -1.132, "largest_force_left_eV_per_angstrom": 0.332, "dopants": {"Gd": {"effective_coordination_number": 5.6, "oxygen_bond_angstrom": 2.303, "share_of_its_oxygens_on_Si": 0.52, "share_of_its_oxygens_on_Hf": 0.68}, "Li": {"effective_coordination_number": 3.47, "oxygen_bond_angstrom": 1.929, "share_of_its_oxygens_on_Si": 1.0, "share_of_its_oxygens_on_Hf": 0.0}}, "Si_O_Si_bridges": 39, "oxygens_on_one_Si": 18, "O_O_bonds": 0}, "structure_from_the_learned_potentials": {"cell_angstrom": [10.5, 10.5, 29.0], "elements": "O Si Si Si O O O Si O O O Si Si O Si O Si Si Si O Si O O Si O O O Si Si O O O O O Si O O Si O O Si O O O O Si O O Si O O O O Si O Si O O O Si Si O O Si O O O O O O O O Hf O O Hf O O O O Hf O O Hf Hf O Hf O O O Hf O Hf O O O O O Hf O Hf O O O Hf O O Hf O O Hf Hf O O Hf O O O O Hf Hf O O O O Hf O Hf O O Hf O O O Hf O O O Hf O Hf O O Hf Li O O Gd O Gd O O Gd Gd O O Gd O Gd Li O O", "tags": "111000111110010001101110010110011100010110000011001010110000011100100001212122111212211222111112212121112212111121222211221111222212112222221121111111111111111111", "positions_angstrom": [[9.883, 2.323, 15.514], [10.107, 3.911, 15.725], [6.343, 7.364, 9.412], [1.159, 3.825, 6.193], [6.919, 7.622, 6.209], [6.469, 1.469, 6.43], [10.494, 4.254, 10.166], [9.533, 3.547, 11.252], [7.239, 2.603, 14.146], [9.607, 0.771, 10.204], [3.117, 8.404, 11.049], [8.874, 3.632, 6.519], [10.361, 4.846, 8.694], [9.179, 4.941, 14.933], [3.841, 4.795, 5.997], [1.033, 4.197, 7.78], [7.846, 0.888, 7.108], [8.084, 1.325, 10.144], [4.16, 9.497, 10.368], [4.77, 3.497, 5.598], [5.264, 5.055, 11.068], [10.47, 2.428, 12.025], [5.034, 1.296, 16.547], [8.081, 8.376, 7.093], [1.217, 0.791, 8.43], [8.94, 4.605, 12.288], [1.856, 8.238, 7.611], [4.988, 0.013, 15.559], [0.388, 0.023, 9.601], [8.982, 2.022, 6.812], [10.392, 9.069, 9.063], [5.962, 4.091, 12.191], [5.539, 8.574, 10.144], [7.586, 8.624, 12.465], [2.26, 1.358, 7.327], [3.602, 4.779, 7.596], [3.718, 9.927, 8.82], [8.947, 9.084, 13.179], [2.317, 4.683, 5.405], [8.326, 2.919, 10.339], [2.603, 1.149, 14.526], [7.567, 8.204, 8.652], [1.594, 2.268, 6.178], [10.159, 4.002, 5.567], [4.715, 6.122, 5.675], [6.066, 3.047, 6.481], [4.108, 5.982, 11.674], [4.532, 0.206, 11.338], [0.318, 7.854, 8.086], [0.245, 6.421, 8.86], [1.108, 10.468, 11.104], [8.157, 9.908, 6.552], [1.464, 0.784, 13.465], [4.162, 3.597, 8.539], [6.675, 5.937, 14.744], [3.562, 7.366, 12.322], [7.372, 3.883, 5.957], [3.384, 2.216, 8.14], [7.768, 0.681, 8.693], [3.17, 9.232, 7.444], [5.41, 7.195, 6.685], [4.393, 4.045, 10.073], [6.432, 6.083, 10.447], [0.341, 0.873, 12.309], [5.585, 6.609, 8.2], [2.811, 0.039, 6.551], [3.546, 2.432, 14.078], [9.612, 7.793, 6.966], [8.996, 4.578, 7.841], [4.389, 8.449, 6.753], [5.712, 3.369, 8.053], [4.699, 8.068, 13.171], [4.281, 0.006, 23.166], [2.168, 7.069, 13.057], [5.753, 0.007, 21.782], [2.803, 10.483, 19.487], [2.988, 8.764, 23.539], [8.273, 7.006, 21.587], [6.873, 0.044, 18.065], [7.077, 8.673, 19.925], [7.492, 4.49, 13.686], [8.276, 3.506, 21.588], [9.56, 8.823, 19.356], [4.281, 3.507, 23.169], [6.865, 5.26, 22.073], [1.835, 8.733, 20.026], [0.72, 5.374, 18.349], [5.748, 7.008, 21.779], [0.182, 1.756, 23.59], [0.181, 8.758, 23.592], [5.87, 1.939, 18.291], [9.882, 6.802, 17.871], [8.453, 3.552, 19.447], [7.078, 1.856, 19.97], [9.821, 5.126, 19.757], [3.028, 0.008, 21.581], [5.429, 8.756, 23.595], [2.142, 3.698, 17.758], [9.533, 3.506, 23.17], [4.801, 6.778, 18.422], [1.614, 5.261, 22.068], [4.884, 3.773, 18.638], [6.092, 0.211, 14.367], [10.043, 3.967, 17.38], [1.618, 1.759, 22.066], [0.497, 7.01, 21.777], [7.278, 7.161, 17.756], [6.868, 1.757, 22.075], [4.214, 1.471, 19.358], [7.31, 3.321, 17.738], [5.926, 8.584, 18.209], [8.497, 6.97, 19.403], [5.753, 3.508, 21.782], [7.234, 5.264, 19.834], [1.617, 8.759, 22.065], [0.502, 0.009, 21.776], [0.18, 5.258, 23.592], [5.426, 5.258, 23.595], [10.157, 8.101, 12.839], [3.175, 3.326, 19.486], [9.531, 7.008, 23.169], [8.279, 0.001, 21.589], [2.188, 5.261, 19.886], [9.516, 10.461, 17.3], [4.42, 4.71, 16.037], [8.477, 0.024, 19.32], [3.026, 3.509, 21.585], [9.536, 0.005, 23.168], [8.239, 5.26, 23.543], [8.242, 1.759, 23.544], [0.322, 8.686, 17.567], [2.986, 5.263, 23.538], [4.233, 9.087, 19.202], [9.53, 1.798, 19.282], [6.866, 8.758, 22.072], [3.021, 7.017, 21.583], [0.5, 3.51, 21.777], [2.989, 1.76, 23.538], [4.278, 7.009, 23.167], [5.43, 1.757, 23.595], [3.164, 7.229, 19.452], [1.765, 1.802, 19.867], [8.239, 8.757, 23.545], [2.906, 3.649, 15.764], [1.266, 8.467, 11.883], [1.869, 7.067, 17.969], [2.023, 1.753, 15.917], [6.035, 5.255, 17.36], [1.128, 4.571, 15.337], [0.458, 6.708, 14.293], [9.495, 0.167, 12.962], [8.451, 9.194, 14.746], [6.429, 8.054, 14.333], [0.478, 1.629, 17.584], [0.517, 8.184, 15.736], [3.524, 10.369, 14.858], [8.268, 0.827, 15.235], [1.665, 10.259, 17.87], [5.582, 1.74, 12.682], [6.491, 9.629, 11.446], [5.406, 9.078, 16.241], [7.103, 0.892, 11.309]]}, "structure_after_r2SCAN": {"cell_angstrom": [10.5, 10.5, 29.0], "elements": "O Si Si Si O O O Si O O O Si Si O Si O Si Si Si O Si O O Si O O O Si Si O O O O O Si O O Si O O Si O O O O Si O O Si O O O O Si O Si O O O Si Si O O Si O O O O O O O O Hf O O Hf O O O O Hf O O Hf Hf O Hf O O O Hf O Hf O O O O O Hf O Hf O O O Hf O O Hf O O Hf Hf O O Hf O O O O Hf Hf O O O O Hf O Hf O O Hf O O O Hf O O O Hf O Hf O O Hf Li O O Gd O Gd O O Gd Gd O O Gd O Gd Li O O", "tags": "111000111110010001101110010110011100010110000011001010110000011100100001212122111212211222111112212121112212111121222211221111222212112222221121111111111111111111", "positions_angstrom": [[10.074, 2.359, 15.394], [10.203, 3.945, 15.631], [6.354, 7.361, 9.407], [1.159, 3.825, 6.193], [6.919, 7.622, 6.209], [6.469, 1.469, 6.43], [10.526, 4.241, 10.148], [9.565, 3.538, 11.226], [7.354, 2.601, 14.102], [9.643, 0.778, 10.184], [3.138, 8.375, 11.011], [8.874, 3.632, 6.519], [10.361, 4.846, 8.694], [9.193, 4.93, 14.9], [3.841, 4.795, 5.997], [1.033, 4.197, 7.78], [7.846, 0.888, 7.108], [8.117, 1.312, 10.131], [4.171, 9.486, 10.35], [4.77, 3.497, 5.598], [5.29, 5.049, 11.052], [10.509, 2.435, 11.989], [5.246, 1.345, 16.31], [8.081, 8.376, 7.093], [1.217, 0.791, 8.43], [8.982, 4.613, 12.245], [1.856, 8.238, 7.611], [5.163, 0.058, 15.345], [0.407, 0.013, 9.588], [8.982, 2.022, 6.812], [10.392, 9.069, 9.063], [6.03, 4.104, 12.161], [5.544, 8.569, 10.121], [7.668, 8.619, 12.351], [2.26, 1.358, 7.327], [3.602, 4.779, 7.596], [3.718, 9.927, 8.82], [9.03, 9.081, 13.058], [2.317, 4.683, 5.405], [8.346, 2.908, 10.33], [2.762, 1.254, 14.296], [7.567, 8.204, 8.652], [1.594, 2.268, 6.178], [10.159, 4.002, 5.567], [4.715, 6.122, 5.675], [6.066, 3.047, 6.481], [4.117, 5.949, 11.665], [4.552, 0.196, 11.307], [0.318, 7.854, 8.086], [0.245, 6.421, 8.86], [1.152, 10.462, 11.066], [8.157, 9.908, 6.552], [1.531, 0.828, 13.388], [4.162, 3.597, 8.539], [6.764, 5.91, 14.672], [3.6, 7.356, 12.293], [7.372, 3.883, 5.957], [3.384, 2.216, 8.14], [7.768, 0.681, 8.693], [3.17, 9.232, 7.444], [5.41, 7.195, 6.685], [4.417, 4.027, 10.075], [6.446, 6.082, 10.438], [0.389, 0.883, 12.257], [5.585, 6.609, 8.2], [2.811, 0.039, 6.551], [3.617, 2.563, 13.759], [9.612, 7.793, 6.966], [8.996, 4.578, 7.841], [4.389, 8.449, 6.753], [5.712, 3.369, 8.053], [4.787, 8.066, 13.062], [4.644, 0.081, 22.808], [2.228, 7.074, 13.066], [6.116, 0.082, 21.423], [3.201, 10.557, 19.167], [3.352, 8.839, 23.18], [8.636, 7.081, 21.229], [7.256, 0.131, 17.611], [7.416, 8.81, 19.587], [7.574, 4.454, 13.617], [8.64, 3.582, 21.23], [9.887, 8.852, 19.087], [4.644, 3.582, 22.811], [7.228, 5.335, 21.714], [2.156, 8.802, 19.651], [1.053, 5.443, 18.041], [6.111, 7.083, 21.421], [0.545, 1.831, 23.231], [0.545, 8.833, 23.233], [6.189, 2.017, 17.981], [10.23, 6.867, 17.488], [8.818, 3.637, 19.083], [7.39, 1.883, 19.621], [10.166, 5.276, 19.466], [3.391, 0.083, 21.222], [5.792, 8.831, 23.236], [2.406, 3.792, 17.482], [9.896, 3.582, 22.811], [5.133, 6.87, 18.102], [1.978, 5.336, 21.709], [5.201, 3.827, 18.318], [6.316, 0.162, 14.196], [10.225, 3.993, 17.295], [1.981, 1.834, 21.708], [0.86, 7.085, 21.418], [7.604, 7.266, 17.432], [7.231, 1.832, 21.716], [4.552, 1.556, 19.064], [7.629, 3.35, 17.41], [6.248, 8.646, 17.925], [8.853, 7.029, 19.045], [6.116, 3.583, 21.424], [7.585, 5.326, 19.475], [1.98, 8.834, 21.706], [0.865, 0.084, 21.417], [0.543, 5.333, 23.234], [5.79, 5.333, 23.237], [10.24, 8.117, 12.678], [3.502, 3.398, 19.152], [9.894, 7.083, 22.81], [8.642, 0.076, 21.23], [2.528, 5.343, 19.555], [9.874, 10.513, 17.145], [4.585, 4.767, 15.751], [8.793, 0.079, 19.006], [3.389, 3.584, 21.227], [9.899, 0.08, 22.81], [8.602, 5.335, 23.184], [8.605, 1.834, 23.185], [0.736, 8.781, 17.409], [3.349, 5.338, 23.18], [4.594, 9.133, 18.973], [9.83, 1.852, 19.092], [7.23, 8.832, 21.714], [3.384, 7.092, 21.224], [0.864, 3.585, 21.418], [3.352, 1.835, 23.179], [4.641, 7.084, 22.809], [5.793, 1.832, 23.236], [3.504, 7.298, 19.123], [2.114, 1.862, 19.535], [8.602, 8.832, 23.187], [3.038, 3.801, 15.45], [1.329, 8.456, 11.777], [2.214, 7.115, 17.644], [2.306, 1.883, 15.709], [6.336, 5.314, 17.013], [1.187, 4.709, 15.294], [0.488, 6.89, 14.328], [9.554, 0.171, 12.905], [8.617, 9.091, 14.653], [6.535, 8.039, 14.237], [0.821, 1.71, 17.422], [0.853, 8.52, 15.544], [3.748, 10.508, 14.543], [8.448, 0.77, 15.243], [2.073, 10.346, 17.566], [5.651, 1.762, 12.616], [6.461, 9.627, 11.457], [5.477, 9.122, 16.067], [7.152, 0.85, 11.284]]}, "run_times": ["melt and quench of 2 cells with the learned potential PET-MAD, 64 runs (162 atoms): 2,185 to 7,418 s each on 4 vCPUs (AMD EPYC, Intel Xeon).", "r²SCAN relaxation in VASP, 126 runs (162 atoms): 1,263 to 5,955 s each on 16 vCPUs (AMD EPYC, Intel Xeon).", "HSE06 single point in VASP, 4 runs (162 atoms): 1,555 to 2,656 s each on 16 vCPUs (AMD EPYC)."]}